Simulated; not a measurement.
{"formula": "CaV3O8", "space_group": "C2/m", "property": "core-level shift in X-ray photoemission", "of": {"line": "Ca 2p", "reference": "calcium, in space group 225"}, "method": {"name": "r²SCAN without a U or spin–orbit coupling, with a core electron taken out of one atom in a supercell of 48 atoms, and the valence electrons relaxed (ΔSCF). Our own script subtracts the reference crystal's result", "program": "VASP 6.6.1, with our DFT code and pydefect 0.10.1 for a charged supercell's images", "known_error": "Our only tests on magnets were ten lines of Fe, Co, Ni, NiO, Co₃Sn₂S₂, CuBi₂O₄ and VN (to which r²SCAN gives moments), of which divalent Cu's lay 1.5 eV below the measured one, and the others from 0.7 below to 0.4 above, while in ionic oxides without moments most lines were about 1 eV too high."}, "notes": ["The hole leaves the supercell charged. The screening part includes a correction of +0.49 eV for its periodic images, with the electrons' permittivity of 4.2 to 5.4 that our DFT code gives in PBEsol+U.", "Counted from the valence band's top, as the known error's measurements of such crystals are too, a shift tells as much of that top as of the atom's charge. Counted from the Fermi level, as most spectra are, the line would lie higher by up to that top's real distance from the conduction band. The top is r²SCAN's, whose error differs between kinds of state, so a small shift between two crystals with unlike tops may be the functional's.", "A positive shift is a higher binding energy than the reference's. The initial-state part is from the level's depth in the ground state, and the screening part is positive where the hole is screened less well than in the reference. Satellites, vibrations and surfaces are left out.", "The level's depth is from the crystal's own cell, and the screening part from two runs of the supercell with the same settings, with the hole and without. There the hole's atom is a species of its own, and the others may have softer PAW files.", "The reference was calculated at its measured structure.", "The remaining notes are on the crystal's structure and ground state.", "r²SCAN+U can choose the wrong magnetic order, or give one to a crystal that really has none.", "A U can give moments to a compound with one d electron that really has none, as it does the metal SrVO₃, and VO₂, whose ions really pair."], "caution": "The crystal's structure or ground state is in some doubt; see the notes after the results.", "structure": {"cell": {"a": 8.387, "b": 5.614, "c": 6.78, "beta": 90.91}, "sites": [["Ca", "2a", 0, 0, 0], ["V", "2c", 0, 0, 0.5], ["V", "4i", 0.3629, 0, 0.726], ["O", "4i", 0.2172, 0, 0.5434], ["O", "4i", 0.2794, 0, 0.9427], ["O", "8j", 0.0237, 0.2402, 0.2903]], "relaxed_in": "r²SCAN+U (U = 1 eV on V)", "starting_structure": "a calculated one from the Open Quantum Materials Database"}, "values": {"binding_energy_from_the_valence_band_top_eV": 345.65, "binding_energy_shift_eV": -0.55, "initial_state_part_eV": -3.21, "screening_part_eV": 2.66, "counted_from": "the valence band's top", "reference_counted_from": "the Fermi level"}, "ground_state": {"method": "r²SCAN+U", "program": "our DFT code", "energy_above_hull_meV_per_atom": 16, "magnetic_order": "ferromagnetic", "kind_of_order_is_decided_in_this_method": false}, "notes_on_the_results": {"notes": ["The spins were started in the crystal's ferromagnetic order, but without its U. The reference, calcium, is calculated with no moments allowed, so any shift includes what the moments themselves do.", "The remaining notes are on the crystal's structure and ground state.", "Learned potentials relaxed some other structures of this formula and put them higher, and DFT didn't calculate them, so one may still be lower.", "The magnetic order is undecided, since the lowest states are too close to rank with confidence.", "The gap depends on the order: in r²SCAN+U and on the same k-points, another state, with opposed spins and no net moment, has a gap that is 0.19 eV wider."]}, "run_times": {"this_property": ["Our DFT code, PBEsol+U DFPT permittivity and Born charges with their ground state (12 atoms, 245 k-points, 384-point k-mesh for the field's response in a reduced basis, spin-polarised): 2.8 min on 16 vCPUs (AMD EPYC).", "pydefect, image-charge correction: 2 s on 4 vCPUs (Intel Xeon).", "Its runs, timed or not, include those on its reference."]}}